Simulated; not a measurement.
{"formula": "AgTi4Se8", "space_group": "R-3m", "property": "magnetocrystalline anisotropy and orbital moments", "method": {"name": "r²SCAN with spin–orbit coupling, in the projected form, by second variation, summed by tetrahedra, without the spins' canting", "program": "dft", "known_error": "On 20 ferromagnetic metals in our tests, given their measured structures and orders, it had the measured easy direction for 16 and the anisotropy constant within a factor of two for 10, but another order can reverse its sign. r²SCAN has no unique form for spins that can tilt. On 60 random magnets with small cells, in the DFT code but with smearing, older PAW data and coarser k-meshes, the spin–orbit part in its multicollinear form, which we trust less, differed from the projected form's by a median of 21%, and had the other sign for 6."}, "notes": ["The anisotropy is for 0 K, and includes the dipolar energy. We haven't tested the orbital moments against measurements.", "An element's sites are numbered as they come in the structure."], "caution": "The crystal's structure or ground state is in some doubt; see the notes after the results.", "values": {"anisotropy_constant_MJ_per_m3": -0.097, "anisotropy_energy_meV_per_magnetic_atom": -0.046, "easy_plane_at_right_angles_to": "c", "direction_is_clear_of_the_k_point_error": true, "orbital_moments_μB": {"spins along c": {"Ti1": -0.003, "Ti2": -0.001, "Se2": 0.002}, "spins along a": {"Ti1": -0.005, "Ti2": -0.002, "Se2": 0.001}}}, "structure": {"cell": {"a": 7.163, "c": 20.634}, "sites": [["Ag", "3a", 0, 0, 0], ["Ti", "3b", 0, 0, 0.5], ["Ti", "9d", 0.5, 0, 0.5], ["Se", "6c", 0, 0, 0.2402], ["Se", "18h", 0.1661, 0.8339, 0.5738]], "relaxed_in": "r²SCAN", "starting_structure": "a calculated one from the Alexandria database"}, "ground_state": {"method": "r²SCAN", "program": "dft", "energy_above_hull_meV_per_atom": 36, "magnetic_order": "ferromagnetic", "kind_of_order_is_decided_in_this_method": false}, "notes_on_the_results": {"notes": ["Spin–orbit coupling is added to the collinear state by second variation. In r²SCAN the spin moments within atomic spheres are Ti1 0.25, Ti2 0.15 μB.", "The spins lie in the plane at right angles to c. Along c they cost 0.046 meV per magnetic atom more, so K = −0.097 MJ/m³, to within about 0.008 from the k-points and how they are summed.", "In meV per magnetic atom, the energy along a less that along c is made of −0.049 from spin–orbit coupling in second variation with smearing, +0.003 from removing the smearing and +0.000 from the dipolar fields between the atoms (without a sample's shape). Half the change in each element's spin–orbit energy is Ag +0.000, Ti −0.002, Se −0.046. That splits what two elements cause together equally between them, and would add up to the first part if second order were exact.", "Orbital moments are means over a site's atoms, projected on orthogonalised (Löwdin) atomic orbitals, in second variation, and positive where parallel to the atom's spin.", "The dipolar part is summed over the spin density of the run without spin–orbit coupling. It leaves out each atom's field on itself, taking an atom to be all the points that lie nearest to it.", "In its projected form, r²SCAN sees the spin density only along the direction that is being tested, so a tilt of the spins away from that direction has no exchange field. Symmetry lets the spins cant when they lie along some of these directions. The projected form leaves out the energy of that canting, which can exceed the whole anisotropy, and reverse its sign.", "The finest k-mesh has 1,568 points. The directions' energies are summed on it by tetrahedra, which have no smearing but converge more slowly with the k-mesh. The density, the spin and orbital moments and the elements' shares have a Gaussian smearing of 0.1 eV. The PAW data and the cutoff, of 495 eV, are the defaults of the DFT code.", "The remaining notes are on the crystal's structure and ground state.", "The magnetic order is undecided, since the lowest states are too close to rank with confidence. DFT often gives a metal weak moments that the real one lacks, so this one's may not be real."]}, "run_times": {"this_property": ["r²SCAN single point (13 atoms, 196 k-points, spin-polarised): 25 s on 8 vCPUs (Intel Xeon).", "NumPy and SciPy, dipolar sum over the spin density: 6 s on 8 vCPUs (Intel Xeon).", "r²SCAN single point with force-theorem magnetic anisotropy, continued from the converged state (13 atoms, 196 k-points, 1,568-point k-mesh for the non-self-consistent bands, spin-polarised): 3.4 min on 8 vCPUs (Intel Xeon).", "Together these used 31 vCPU-minutes."]}}